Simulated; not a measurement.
{"formula": "Cu2ZnSiTe4", "space_group": "I-42m", "property": "refractive index and optical absorption", "method": {"name": "r²SCAN+rVV10 by independent particles, moved to HSE06's gap, without excitons, local fields, phonons or spin–orbit coupling", "program": "dft", "known_error": "In our tests on 54 crystals with direct gaps over 1.2 eV, it missed the refractive index measured below the gap by 3% on average, while Abbe numbers were about a quarter too high, and absorption near the edge was often only half the measured."}, "notes": ["If p, d or f levels of Te form a band edge, spin–orbit coupling mixes them, which can shrink the spread between polarisations.", "The onsets share the error of HSE06's gap. In our tests on 80 compounds of Cu or Ag, HSE06 missed the measured gap by 0.35 eV on average, and was usually too narrow.", "The remaining notes are on the crystal's structure and ground state.", "r²SCAN+rVV10 puts Cu's and Ag's filled d levels too high, so such a compound's gap is typically 0.6 to 1.1 eV too narrow, and can close.", "With spin–orbit coupling a gap in r²SCAN+rVV10 is usually too narrow, so it needn't be nearer the real one than the gap without."], "caution": "Some of these results are doubtful; see the notes after them.", "structure": {"cell": {"a": 5.948, "c": 11.838}, "sites": [["Cu", "4d", 0, 0.5, 0.25], ["Zn", "2a", 0, 0, 0], ["Si", "2b", 0, 0, 0.5], ["Te", "8i", 0.2423, 0.2423, 0.3703]], "relaxed_in": "r²SCAN+rVV10", "starting_structure": "a calculated one from the Materials Project"}, "values": {"refractive_index_at_long_wavelengths": 3.16, "electronic_permittivity": 9.98, "refractive_index_at_589_nm": 3.53, "refractive_index_at_589_nm_by_polarisation": {"across c": 3.36, "along c": 3.87}, "birefringence_at_long_wavelengths": 0.122, "birefringence_at_589_nm": 0.508, "abbe_number": null, "onset_of_direct_absorption_at_1_per_μm_eV": 1.22, "onset_above_band_gap_eV": 0.19, "onset_of_direct_absorption_at_10_per_μm_eV": 1.92, "direct_absorption_at_589_nm_per_μm": 17, "efficiency_of_an_ideal_solar_cell_0.5_μm_thick_by_direct_absorption_percent": 26.5}, "ground_state": {"method": "r²SCAN+rVV10", "program": "dft", "energy_above_hull_meV_per_atom": 9, "magnetic_order": "none"}, "notes_on_the_results": {"notes": ["Every transition is moved up by 0.55 eV, which makes the least direct gap 1.15 eV, as in HSE06. The band gap in HSE06 is 1.04 eV, and without phonons nothing is absorbed between the two.", "The transition across r²SCAN+rVV10's least direct gap, at Γ, is allowed: its Kane energy 2|p|²/m is 2.9 eV, as a mean over polarisations (4.4 across c and 0.00 along c). That is summed over the 2 transitions within about 0.03 eV of the lowest. Another strong transition lies only 0.11 eV higher, and isn't counted.", "Some polarisation reaches 1 per μm at 1.19 eV, and at 1.27 eV all of them do, a spread of 0.08 eV. By axis, it is first reached at 1.19 eV across c and 1.27 eV along c.", "Up to 8 eV, the mean ε₂, smoothed, has peaks of 5.6 at 2.3 eV, 12 at 3.6 eV and 14 at 4.6 eV.", "Light of 589 nm lies above the direct gap, so the index there is the real part of a complex one, which we haven't tested and which can change fast with the wavelength. The mean index doesn't rise from 656 nm to 486, where it is 3.67 and 3.25, so it has no Abbe number.", "Sunlight (AM1.5G) offers 46.4 mA/cm² above the band gap of 1.04 eV, of which a film 500 nm thick on a mirror, with no reflection at its front, absorbs 38.9. With only the radiative loss of a perfect absorber with that gap, a film's efficiency would be 26.5%.", "Spin–orbit coupling, which is left out, narrows the least direct gap by 0.23 eV, and may move the onsets by as much."]}, "run_times": {"this_property": ["HSE06 single point with band energies (8 atoms, 75 k-points, bands at 2 k-points): 70 s on 16 vCPUs (Intel Xeon).", "r²SCAN+rVV10 single point with independent-particle optics, 2 runs (8 atoms, 147 k-points): 45 s (1 k-point for the optics, 13 empty bands) and 3.0 min (39 empty bands) on 4 vCPUs (AMD EPYC).", "Together these used 34 vCPU-minutes."]}}